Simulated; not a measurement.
{"formula": "Na6(SO4)2ClF", "space_group": "Fm-3m", "property": "refractive index and optical absorption", "method": {"name": "r²SCAN by independent particles, moved to HSE06's gap, without excitons, local fields, phonons or spin–orbit coupling", "program": "dft", "known_error": "In our tests on 54 crystals with direct gaps over 1.2 eV, it missed the refractive index measured below the gap by 3% on average, while Abbe numbers were about a quarter too high, and absorption near the edge was often only half the measured."}, "notes": ["The onsets share the error of HSE06's gap. In our tests on 19 crystals other than halides to which it gave over 6 eV, HSE06 missed the measured gap, mostly an edge of absorption, by 0.65 eV on average, and was usually too narrow.", "The remaining notes are on the crystal's structure and ground state.", "The gap in r²SCAN is typically 20 to 30% too narrow, by our tests."], "values": {"refractive_index_at_long_wavelengths": 1.49, "electronic_permittivity": 2.22, "refractive_index_at_589_nm": 1.5, "abbe_number": 76, "onset_of_direct_absorption_at_1_per_μm_eV": 8.1, "onset_above_band_gap_eV": 1.38, "onset_of_direct_absorption_at_10_per_μm_eV": 8.65, "direct_absorption_at_589_nm_per_μm": 0, "efficiency_of_an_ideal_solar_cell_0.5_μm_thick_by_direct_absorption_percent": 0.0}, "measured": ["The measured refractive index is 1.455, for visible light (quoted by Fleischer et al., U.S. Geological Survey Bulletin 1627, 1984).", "An index that is measured with visible or near-infrared light lies above its long-wavelength limit, and the more so the nearer the light is to the gap.", "Measured: refractive index 1.455 (sulfohalite, at 589 nm)."], "structure": {"cell": {"a": 10.037}, "sites": [["Na", "24e", 0.2782, 0, 0], ["S", "8c", 0.25, 0.25, 0.25], ["Cl", "4a", 0, 0, 0], ["O", "32f", 0.3353, 0.3353, 0.3353], ["F", "4b", 0.5, 0.5, 0.5]], "relaxed_in": "r²SCAN", "starting_structure": "a measured one from the Crystallography Open Database"}, "ground_state": {"method": "r²SCAN", "program": "dft", "energy_above_hull_meV_per_atom": 0, "magnetic_order": "none"}, "notes_on_the_results": {"notes": ["Every transition is moved up by 1.10 eV, which makes the least direct gap 6.73 eV, as in HSE06. That is also its band gap, to within 0.02 eV.", "The transition across r²SCAN's least direct gap, at Γ, is forbidden or nearly so: its Kane energy 2|p|²/m is under 0.01 eV. The first transition at that point whose mean Kane energy is 1 eV or more lies 1.38 eV higher.", "Direct absorption that is under 1 per μm, but can still matter in a thick piece, begins at the least direct gap of 6.73 eV.", "Up to 14 eV, the mean ε₂, smoothed, has peaks of 0.97 at 9.5 eV, 3.7 at 11.8 eV and 4.2 at 13.8 eV."]}, "run_times": {"this_property": ["HSE06 single point with band energies (18 atoms, 3×3×3 k-mesh, bands at 3 k-points): 16 s on 16 vCPUs (AMD EPYC).", "r²SCAN single point with independent-particle optics, 2 runs (18 atoms, 4×4×4 k-mesh): 10 s (1 k-point for the optics, 38 empty bands) and 61 s (59 empty bands) on 4 vCPUs (AMD EPYC).", "Together these used 9.0 vCPU-minutes."]}}